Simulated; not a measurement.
{"formula": "V6MnNi", "space_group": "Pm-3", "property": "electric field gradients and quadrupole couplings", "method": {"name": "r²SCAN", "program": "dft", "known_error": "In our tests on 74 crystals, none a known magnet or with a U, 83 quadrupole couplings lay typically 10% from the measured ones, but small ones can be far off, and in four salts with nearly degenerate d orbitals Fe's Mössbauer splittings were mostly 1.6 to 3 times too large."}, "notes": ["The gradients are for atoms at rest. Vzz is the tensor's principal value of largest size. A coupling is the size of eQVzz/h, for the isotope's tabulated quadrupole moment Q (Stone, IAEA, INDC(NDS)-0833, 2021).", "The gradients are those of the magnetic state, whose order, uneven filling of the orbitals or slight distortion can give a site a gradient or an asymmetry that the structure's symmetry forbids. Where it makes a site's atoms differ, the largest is given. An NQR line leaves out the hyperfine field of that order, which would split it.", "The remaining notes are on the crystal's structure and ground state.", "r²SCAN can give a metal moments that are too large, or that the real one lacks, and can choose the wrong order."], "structure": {"cell": {"a": 4.662}, "sites": [["V", "6f", 0.2491, 0, 0.5], ["Mn", "1a", 0, 0, 0], ["Ni", "1b", 0.5, 0.5, 0.5]], "relaxed_in": "r²SCAN", "starting_structure": "a guess, made by putting other elements into another crystal's structure, and relaxing or resizing it with learned potentials"}, "values": {"sites": {"V": {"Vzz_1e21_V_per_m2": 4.23, "asymmetry": 0.5, "Vzz_axis": "along ⟨100⟩ (towards a neighbouring V)", "isotope": "51V", "quadrupole_coupling_size_MHz": 5.32, "highest_NQR_line_MHz": 1.11}, "Mn": {"Vzz_1e21_V_per_m2": 0.0}, "Ni": {"Vzz_1e21_V_per_m2": 0.0}}}, "ground_state": {"method": "r²SCAN", "program": "dft", "energy_above_hull_meV_per_atom": 21, "magnetic_order": "ferrimagnetic"}, "notes_on_the_results": {"notes": ["By Löwdin's projections, V's d orbitals hold 4.04 electrons, and dxy + dx²−y² − (dxz + dyz)/2 − dz² is −0.33, with z along the axis of Vzz. These counts move charge from anions to cations, so they compare only between sites with like neighbours, and to about 0.03 electron. A positive imbalance makes Vzz more positive, but uneven p orbitals, which aren't counted, often outweigh it."]}, "run_times": {"this_property": ["r²SCAN single point with electric field gradients, 2 runs (8 atoms, spin-polarised): 38 s (2,000 k-points) and 59 s (4,000 k-points) on 16 vCPUs (AMD EPYC).", "r²SCAN single point (8 atoms, 864 k-points, spin-polarised): 61 s on 4 vCPUs (AMD EPYC).", "Together these used 30 vCPU-minutes."]}}